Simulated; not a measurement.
{"formula": "BaInTe2", "space_group": "P2_1/c", "property": "orbital make-up of the electronic states", "method": {"name": "r²SCAN+rVV10, with Löwdin's projections of the states", "program": "our DFT code", "known_error": "In our tests on 61 crystals, our DFT code and VASP agreed within 0.05 eV on a centre and 1 point on a share nine times in ten, but another choice of orbitals often changes a share by 10 to 60% of itself, and typically moves a centre by 0.1 eV, or by 0.3 for an early metal's d and 0.7 for a metal's p."}, "notes": ["Our DFT code projects the states on free atoms' orbitals, made orthogonal by Löwdin's method, and our own script averages over energy, so counts and shares are approximate.", "A shell's centre is the mean energy of the middle 80% of its filled states, over all its element's atoms, and its marks are the means around their 10% and 90% points. Its count includes its share of the bonds, so a formally empty shell has one too.", "Energies are from the Fermi level, and states are counted down to −17 eV. A shell may have gaps between its marks, so its centre is a mean and needn't be a level. Weight in a distant band can pull a mark far out, and the centre too.", "Densities of states are of both spins, and are converged to about 5%, except beside narrow peaks and in dips. Those at the Fermi level are averaged over about 0.1 eV, so beside a steep edge they take in its tail.", "The rest of the states lies in shells that aren't named, such as most elements' outer s, or in no orbital, as between the atoms. Most metals' empty p shells aren't projected on, so their neighbours' counts and shares take in part of that weight.", "The empty d shell of Ba is projected on for the shares, and not for the counts.", "The d shell of Ba is wide enough to take in part of the neighbours' states, so its weight at the Fermi level can be too high.", "These states are calculated without spin–orbit coupling, which would split Ba 5p, In 5p and Te 5p."], "caution": "The crystal's structure or ground state is in some doubt; see the notes after the results.", "structure": {"cell": {"a": 8.396, "b": 9.925, "c": 8.314, "beta": 111.42}, "sites": [["Ba", "4e", 0.2426, 0.1194, 0.5031], ["In", "4e", 0.3016, 0.6768, 0.6114], ["Te", "4e", 0.0614, 0.6853, 0.8072], ["Te", "4e", 0.4622, 0.1005, 0.2174]], "relaxed_in": "r²SCAN+rVV10", "starting_structure": "a calculated one from the Alexandria database"}, "values": {"filled_shells": {"Ba 5p": {"electrons_per_atom": 6.0, "centre_eV": -14.0, "lower_mark_eV": -14.1, "upper_mark_eV": -13.5}, "In 5s": {"electrons_per_atom": 1.5, "centre_eV": -4.78, "lower_mark_eV": -8.6, "upper_mark_eV": -0.6}, "In 5p": {"electrons_per_atom": 1.6, "centre_eV": null, "lower_mark_eV": null, "upper_mark_eV": -1.5}, "Te 5s": {"electrons_per_atom": 1.8, "centre_eV": -11.08, "lower_mark_eV": -11.9, "upper_mark_eV": -9.4}, "Te 5p": {"electrons_per_atom": 4.8, "centre_eV": -2.53, "lower_mark_eV": -4.6, "upper_mark_eV": -1.6}}, "states_at_the_fermi_level_per_eV_per_atom": 0.11, "mean_states_per_eV_per_atom_in_ranges_from_the_fermi_level": {"−1.5 to 0 eV": 0.19, "−0.3 to 0 eV": 0.15, "0 to 0.3 eV": 0.13, "0 to 1.5 eV": 0.19}, "shares_at_the_fermi_level_percent": {"Te 5p": 38, "In 5s": 34, "In 5p": 14, "Ba 5d": 8, "Te 5s": 4, "the rest": 3}, "states_at_the_fermi_level_per_eV_per_atom_of_its_element": {"Ba 5d": 0.034, "In 5s": 0.15, "In 5p": 0.062, "Te 5s": 0.009, "Te 5p": 0.083}}, "ground_state": {"method": "r²SCAN+rVV10", "program": "our DFT code", "energy_above_hull_meV_per_atom": 134, "magnetic_order": "none"}, "notes_on_the_results": {"notes": ["Part of In 5p lies far down, among the s bands, which pull its lower mark down to −11.3 eV, and can pull its centre too, which comes out at −4.55 eV, so neither is given as a value.", "Within 1.5 eV of the Fermi level the density of states, per eV and atom and averaged over about 0.1 eV, is highest (0.38) at the lower end of that range. Within 1.5 eV of the Fermi level it is lowest (0.019) at +1.25 eV.", "The remaining notes are on the crystal's structure and ground state.", "The ground state's bands, in r²SCAN+rVV10, touch or overlap only slightly, and that functional can close a real gap."]}, "run_times": {"this_property": ["Our DFT code, r²SCAN+rVV10 single point with density of states, 2 runs (16 atoms, 100 k-points, 567-point k-mesh for the density of states): 2.0 to 2.3 min each on 16 vCPUs (AMD EPYC).", "Of these, the runs added for the analysis of the shells (methods run: r²SCAN+rVV10) used 36 vCPU-minutes.", "Of these, the runs added for the analysis of the Fermi level (methods run: r²SCAN+rVV10) used 31 vCPU-minutes.", "A calculation may also rest on runs that weren't added for it."]}}